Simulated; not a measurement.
{"formula": "Ni15RhAl4", "space_group": "P4/mmm", "property": "magnetic ground state among collinear orders", "method": {"name": "r²SCAN", "program": "dft", "known_error": "On metals of V to Ni other than oxides and halides in our tests, it told rightly whether a magnet has a net moment or is an antiferromagnet in 82 of 96, made strong magnets' net moments 14% too large on average, and gave moments to 13 of 22 that have no magnetic order. Its competing phases and elements may have used any of our builds. Put on one zero, their energies agreed within 0.13 meV per atom in nine of ten, but about one magnetic run in fifty ended in another state."}, "notes": ["The moments are spins alone, and a site's is that within a sphere whose radius is about 0.4 of its atom's shortest bond.", "A label such as Ni1 counts that element's sites, in the structure's order.", "Moments that are too large can reverse the polarisation's sign, as they do in iron.", "In our tests r²SCAN made most magnetic metals' net moments too large, a few by over half. A weak moment can be several times too large, and even a large one may not be real."], "caution": "Some of these results are doubtful; see the notes after them.", "values": {"magnetic_order": "ferromagnetic", "kind_of_order_is_decided_in_this_method": true, "net_moment_μB_per_formula_unit": 7.01, "magnetisation_T": 0.37, "site_moments_μB": {"Ni1": 0.82, "Ni2": 0.35, "Ni3": 0.41, "Ni4": 0.37, "Ni5": 0.67, "Ni6": 0.34, "Rh": 0.91, "Al1": -0.04, "Al2": -0.04}, "spin_polarisation_at_fermi_level_percent": -48, "list_of_orders": [{"order": "parallel spins", "energy_meV_per_magnetic_atom": 0}, {"order": "spins opposed in none of the Ni5–Ni5 pairs at 2.50 Å, all of the Ni4–Ni4 pairs at 3.51 Å, none of the Ni5–Ni6 pairs at 3.52 Å, none of the Ni1–Ni1 pairs at 3.54 Å and none of the Ni5–Ni5 pairs at 3.61 Å (0.4 to 0.8 μB on only 87% of the Ni)", "energy_meV_per_magnetic_atom": 10.6}, {"order": "spins opposed in none of the Ni5–Ni5 pairs at 2.50 Å, none of the Ni4–Ni4 pairs at 3.51 Å, all of the Ni5–Ni6 pairs at 3.52 Å, none of the Ni1–Ni1 pairs at 3.54 Å and none of the Ni5–Ni5 pairs at 3.61 Å (0.2 to 0.8 μB on only 87% of the Ni)", "energy_meV_per_magnetic_atom": 18.4}]}, "structure": {"cell": {"a": 3.542, "c": 17.67}, "sites": [["Ni", "1a", 0, 0, 0], ["Ni", "2e", 0, 0.5, 0.5], ["Ni", "2g", 0, 0, 0.2018], ["Ni", "2g", 0, 0, 0.4005], ["Ni", "4i", 0, 0.5, 0.1022], ["Ni", "4i", 0, 0.5, 0.3015], ["Rh", "1c", 0.5, 0.5, 0], ["Al", "2h", 0.5, 0.5, 0.2035], ["Al", "2h", 0.5, 0.5, 0.4012]], "relaxed_in": "r²SCAN", "starting_structure": "a calculated one from the Alexandria database"}, "ground_state": {"method": "r²SCAN", "program": "dft", "energy_above_hull_meV_per_atom": 42}, "notes_on_the_results": {"notes": ["By their coarse meshes of k-points, the list's energies can be several meV off.", "The polarisation is averaged over about 0.1 eV, and is negative since it favours the minority spin.", "This is the lowest state found from 50 collinear starts. The list's distances and energies, per magnetic atom, are from rougher runs with fewer k-points, on the structure relaxed from parallel spins. With the full k-points, and relaxed only where that promised a gain, the best other state lies 11.9 meV per magnetic atom higher. The list leaves out further states, from +87 up. The atoms that count as magnetic here are 1/3 of the Ni and all of the Rh.", "The ground state leaves out spin–orbit coupling, which is strong on Rh, and can change or remove the moments, and with them the order and any gap."]}}